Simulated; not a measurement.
{"formula": "Pt7Ag5", "space_group": "Pmm2", "property": "optical response and colour of a metal", "method": {"name": "r²SCAN", "program": "dft", "known_error": "In our tests on 21 metals, its reflectance near 633 nm missed the measured one by 4 percentage points in the median, but by 19 to 28 in copper, TiN and AuAl₂, and in an earlier test by 38 in VN."}, "notes": ["The spectrum is that of independent particles, without local fields or spin–orbit coupling. The free electrons' damping isn't calculated, but taken as 0.1 eV. The transitions between bands are smeared by 0.1 eV, and their lifetimes, which would smooth peaks and dips, are left out.", "A reflectance is a flat surface's at normal incidence, and the colour is that of its mirror reflection in daylight. They and ε are means over polarisations. The film is free-standing and has that mean ε, and the sunlight is AM1.5G. The sphere is far smaller than the wavelength, and a value for a range is a mean over photon energy.", "r²SCAN puts the filled d bands of Ag too high, so any transitions from them begin too low, in a true metal by some tenths of an eV.", "The lowest plasmon is taken as the first energy at which ε₁ rises through zero with an ε₂ under 2, or under 5 if that zero is sharp. The strongest peak of energy loss can lie far higher. Over 8 eV ε₁ often grazes zero, so the plasmon can be many eV wide, and another zero could have counted. Its energy hasn't been tested against measurement."], "structure": {"cell": {"a": 2.782, "b": 8.479, "c": 8.116}, "sites": [["Pt", "1a", 0, 0, 0], ["Pt", "1a", 0, 0, 0.4737], ["Pt", "1d", 0.5, 0.5, 0.7114], ["Pt", "2g", 0, 0.3301, 0.4778], ["Pt", "2h", 0.5, 0.1712, 0.2346], ["Ag", "1d", 0.5, 0.5, 0.2273], ["Ag", "2g", 0, 0.3353, 0.9732], ["Ag", "2h", 0.5, 0.1606, 0.7329]], "relaxed_in": "r²SCAN", "starting_structure": "a calculated one from the Alexandria database"}, "values": {"unscreened_plasma_energy_of_free_electrons_eV": 4.7, "least_unscreened_plasma_energy_over_polarisations_eV": 3.61, "polarisation_of_plasmon_and_onset": "along a", "lowest_plasmon_eV": 23.52, "interband_onset_eV": null, "reflectance_percent": {"450 nm": 60, "550 nm": 67, "633 nm": 70, "650 nm": 71}, "permittivity_at_633_nm": {"ε1": -14, "ε2": 18}, "interband_ε2": {"0.5 eV": 142, "0.75 eV": 72, "1 eV": 48, "1.25 eV": 35, "1.5 eV": 26, "2 eV": 17, "3 eV": 10, "5 eV": 4.8}, "plasmonic_quality_−ε1/ε2_at_633_nm": 0.77, "colour_CIELAB": {"L*": 85, "a*": 0, "b*": 6, "C*": 6}, "sunlight_absorbed_by_an_opaque_piece_percent": 28, "daylight_through_a_10_nm_film_percent": 25, "width_of_hyperbolic_range_eV": 0.0, "absorption_of_a_small_sphere_in_water_um2_per_um3": {"400 to 700 nm": 18, "700 to 1350 nm": 3.2}, "mean_interband_ε2_from_800_to_2500_nm": 56}, "ground_state": {"method": "r²SCAN", "program": "dft", "energy_above_hull_meV_per_atom": 38, "magnetic_order": "none"}, "notes_on_the_results": {"notes": ["The free electrons' plasma energy is 4.70 eV (5.9 along a, 4.3 along b and 3.6 along c). The plasmon is given for light polarised along a, where the crystal conducts best. That polarisation's ε₁ first rises through zero at 5.74 eV, but with an ε₂ of 4.1 that is too damped to count as a plasmon. With such a loss a zero counts only if its width is under a fifth of its energy, and this one's width is 3.03 eV. The lowest zero that is sharp, or has little loss, is the plasmon at 23.52 eV.", "For light polarised along a, the ε₂ of the transitions between bands is already over 1 at 0.3 eV, the lowest energy that is looked at, so no onset is given. A clear window, in which it stays under 1 just above the plasmon, is looked for only where the plasmon lies under 5 eV.", "At 633 nm, depending on the polarisation, it reflects 72% along a, 71% along b and 68% along c, a contrast of 4 points.", "The absorption of a small sphere of it in water has no strong, clear peak between 0.5 and 5 eV, but rises to 94 μm² per μm³ by 5 eV. The sphere's plasmon needs ε₁ near −3.5 and a small ε₂.", "From 6.59 eV to 7.01 eV, ε₁ is negative for one polarisation and positive for another, and that is the widest of several such stretches. But to count as hyperbolic it has to be larger in size than ε₂ in both, and no such range is 0.05 eV wide. Within that stretch it comes nearest at 6.72 eV, where ε is −0.06 + 4.3i along a, 0.31 + 4.1i along b and 0.28 + 4.1i along c."]}, "run_times": {"this_property": ["r²SCAN single point with independent-particle optics (12 atoms, 320 k-points, 160-point k-mesh for the optics, 207 bands, k·p interpolation between the k-points): 8.8 min on 4 vCPUs (Intel Xeon)."]}}